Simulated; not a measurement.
{"formula": "K3Mn2Br3Cl4", "space_group": "Immm", "property": "orbital make-up of the electronic states", "method": {"name": "r²SCAN+U+rVV10 (U = 1.7 eV on Mn), with Löwdin's projections of the states", "program": "our DFT code", "known_error": "In our tests on eleven compounds of Cr to Ni, VASP's U, which acts on other orbitals than our DFT code's, gave the d states 1 to 9 points more of the valence edge, in one made the lowest empty state another band's, and moved the d states' centre up by up to 0.4 eV and the anion's p down by up to 0.6 in the five where those were compared, while another choice of orbitals often changes a share by 10 to 60% of itself."}, "notes": ["Our DFT code projects the states on free atoms' orbitals, made orthogonal by Löwdin's method, and our own script averages over energy, so counts and shares are approximate.", "A shell's centre is the mean energy of the middle 80% of its filled states, over all its element's atoms, and its marks are the means around their 10% and 90% points. Its count includes its share of the bonds, so a formally empty shell has one too.", "Energies are from the valence-band top, and states are counted down to −12 eV, or −17 for K 3p, Br 4p and Cl 3p. A shell may have gaps between its marks, so its centre is a mean and needn't be a level. Weight in a distant band can pull a mark far out, and the centre too.", "The U lowers the filled states of the shell that it acts on and raises the empty ones, so these figures depend on its size.", "The shares of the highest filled and the lowest empty state are means over any states that are degenerate with them. Those within 0.3 eV can differ, since a flatter band nearby can outweigh that state.", "The rest of the states lies in shells that aren't named, such as most elements' outer s, or in no orbital, as between the atoms. At the lowest empty state it is so large that the named shells are a poor description. Most metals' empty p shells aren't projected on, so their neighbours' counts and shares take in part of that weight.", "These states are calculated without spin–orbit coupling, which would split Br 4p.", "The remaining notes are on the crystal's structure and ground state.", "In our tests on five chlorides and bromides, the gap in r²SCAN with a U was up to 1.5 eV too narrow.", "r²SCAN+U+rVV10 can choose the wrong magnetic order, or give one to a crystal that really has none."], "values": {"filled_shells": {"K 3p": {"electrons_per_atom": 6.0, "centre_eV": -12.32, "lower_mark_eV": -12.4, "upper_mark_eV": -12.2}, "Mn 3d": {"electrons_per_atom": 5.2, "centre_eV": -2.75, "lower_mark_eV": -3.9, "upper_mark_eV": -0.6}, "Br 4p": {"electrons_per_atom": 5.7, "centre_eV": -1.61, "lower_mark_eV": -3.6, "upper_mark_eV": -0.4}, "Cl 3p": {"electrons_per_atom": 5.7, "centre_eV": -1.93, "lower_mark_eV": -3.7, "upper_mark_eV": -0.8}}, "shares_within_0.3_eV_of_the_valence_band_top_percent": {"Br 4p": 50, "Mn 3d": 24, "Cl 3p": 24, "the rest": 2}, "shares_within_0.3_eV_of_the_conduction_band_bottom_percent": {"Mn 3d": 76, "Cl 3p": 2, "Br 4p": 1, "the rest": 21}, "shares_of_the_highest_filled_state_percent": {"Br 4p": 45, "Mn 3d": 27, "Cl 3p": 26, "the rest": 2}, "shares_of_the_lowest_empty_state_percent": {"Mn 3d": 3, "Cl 3p": 3, "Br 4p": 1, "the rest": 93}}, "structure": {"cell": {"a": 4.989, "b": 5.295, "c": 26.014}, "sites": [["K", "2a", 0, 0, 0], ["K", "4i", 0, 0, 0.1826], ["Mn", "4i", 0, 0, 0.3942], ["Br", "2c", 0.5, 0.5, 0], ["Br", "4j", 0.5, 0, 0.0973], ["Cl", "4i", 0, 0, 0.2998], ["Cl", "4j", 0.5, 0, 0.3975]], "relaxed_in": "r²SCAN+U+rVV10 (U = 1.7 eV on Mn)", "starting_structure": "a calculated one from the Alexandria database"}, "ground_state": {"method": "r²SCAN+U+rVV10", "program": "our DFT code", "energy_above_hull_meV_per_atom": 45, "magnetic_order": "antiferromagnetic"}, "notes_on_the_results": {"notes": ["The highest energy at which K 3p holds most of the states is −12.18 eV, and the next band begins 7.20 eV above that."]}, "run_times": {"this_property": ["Our DFT code, r²SCAN+U+rVV10 single point with density of states (24 atoms, 4×4×4 k-mesh, 8×8×8 k-mesh for the density of states, spin-polarised): 2.1 min on 16 vCPUs (Intel Xeon)."]}}